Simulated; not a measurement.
{"step": "cyclo[CCCH2CHCHCHCHCH2]* → cyclo[CCCH2CHCHCHCHCH]* + H*", "face": "IrAl(110)", "about": "Part of a network of reactions for the thermal atomic layer deposition of IrAl on itself. The slab was cut from the crystal at rev-vdW-DF2's lattice (a = 3.006 Å), and is 6.5 Å thick, with its lowest 50% of atoms held and Al and Ir outermost. In rev-vdW-DF2 it had the lowest surface energy, by only 1 to 3%, of 8 endings of 5 low-index faces that aren't polar, each in its smallest cell, at chemical potentials midway between those of the film's equilibria with its two neighbouring solids. In rev-vdW-DF2's tests of this slab with Cl, CO and an adatom, a finer k-mesh than the energies' moved an energy of adsorption by up to 0.04 eV (2.2%), a wider cell (where the site was the same) by 0.02 eV (1.0%), and more held layers by 0.08 eV (4.1%), where the percentages are of those energies' mean size.", "method": "Plane-wave PAW DFT in our DFT code. rev-vdW-DF2 made the structures and vibrations, from starts that learned potentials proposed, and r²SCAN+rVV10, optB88-vdW and RPBE are single points on those structures. optB88-vdW is close kin to rev-vdW-DF2, so their agreement shows little, and RPBE has no dispersion, so it binds large fragments too weakly. A star marks what is adsorbed. Each fragment is alone in its cell on a clean face, where a film that grows is crowded and rough. Energies are electronic, with no zero-point energy unless they say so. The slab is Al32Ir32, with its lowest 32 atoms held, in a cell of 1.02 nm² by 25 Å, with a dipole correction. Its k-mesh is 2×2 shifted for structures and 3×3 for energies, which are extrapolated from a Gaussian smearing of 0.2 eV. Each energy had a search for lower electronic states. rev-vdW-DF2's also tested for a magnet, and the other methods have spin only where it found one. Wavenumbers are with the slab held still, so by the reduced mass the stretch of a bond to one of its atoms is too low, by up to about half where that atom is much the lighter. Reactants and products are each at their lowest found, and apart, from runs that aren't among those timed here. Atoms count as bonded within 1.22 times the sum of their covalent radii plus 0.1 Å, and hollows of different stacking aren't told apart.", "search": "The learned potential PET-MAD began 18 scans and 40 guesses with the bonds half made, and refined the lowest, which it also tried at 24 other places. Another learned potential climbed from 32 copies of the lowest tops. DFT tried 3 of the lowest paths, and a lower one may exist. Moves between sites and conformers are taken to be faster than the step. One calculator jumped between all these structures, which is the likely cause of any warning on its trajectory's energy.", "known_errors": ["Against 15 barriers of small molecules on Ru, Rh, Ir and NiAl, derived from measurements (three are those of functionals that match molecular beams, one of them RPBE), the mean absolute error was 0.41 eV (46% of the mean size) in rev-vdW-DF2, 0.50 (55%) in r²SCAN+rVV10, 0.35 (39%) in optB88-vdW and 0.16 (18%) in RPBE. On average rev-vdW-DF2 put the 7 from the gas 0.56 eV (77%) too low, the 5 splittings on the surface 0.29 eV (31%) too low and the 3 recombinations 0.28 eV (22%) too high. In rev-vdW-DF2, 29 differences between them of over 0.2 eV (0.87 on average) were 58% off, and 86% had the right sign. So rev-vdW-DF2 missed our pass mark (0.2 eV and 25%, with differences under 50% off and 85% right in sign). RPBE met it. Trends between faces are barely tested. No measured case had a halogen, a precursor or a large ligand, or was on Mo or a silicide.", "A random 162 steps were searched again on PET-MAD alone, about three times as hard and from another seed. In rev-vdW-DF2 its top was over 0.1 eV lower (about 14% of a typical barrier) in 24, and that much higher in 11. Only 10 of the lower ones were converged saddles that lead to the products, and those were at most 0.5 eV lower.", "As a test of the program alone, VASP made r²SCAN+rVV10 single points on the same structures for 1099 steps of smaller fragments without spin. Its barriers differed from our DFT code's by a mean 0.004 eV (0.6% of their mean size), and by at most 0.03."], "outcome": "The top is a saddle that was converged on DFT's forces, with a negative curvature along its mode. DFT relaxations from its two sides gave the structures before and after it. Those could stop at 0.05 eV/Å, so either may be a shelf and no true minimum.", "top_above_the_reactants_eV": {"rev-vdW-DF2": 1.67, "r²SCAN+rVV10": 1.73, "optB88-vdW": 1.68, "RPBE": 1.72, "range": "0.06 eV, 4% of their mean size (0.06 eV without RPBE)"}, "reaction_energy_eV": {"rev-vdW-DF2": 0.22, "r²SCAN+rVV10": 0.28, "optB88-vdW": 0.18, "RPBE": 0.2, "range": "0.10 eV, 45% of their mean size (0.10 eV without RPBE)", "signs": "agree"}, "rates": {"about": "By transition-state theory, at kT/h over the highest in free energy of the top and the two sides, with no tunnelling, diffusion or count of equivalent paths. Where two fragments meet, a constant is per site, and is to be multiplied by both coverages. The adsorbate's atoms vibrate harmonically on a rigid slab, with imaginary modes and those under 50 cm⁻¹ raised to that, which understates the entropy of what is loosely bound.", "°C": [200, 300, 400], "forward": {"rev-vdW-DF2_zero_point_change_to_the_top_eV": -0.19, "rev-vdW-DF2_prefactor_over_the_top_at_300_°C_per_s": "1.6e+13", "log10_rate_constant_per_s": {"rev-vdW-DF2": [-2.7, 0.1, 2.2], "r²SCAN+rVV10": [-3.4, -0.4, 1.7], "optB88-vdW": [-2.9, 0.0, 2.1], "RPBE": [-3.2, -0.3, 1.8], "range": [0.7, 0.5, 0.5], "range_without_RPBE": [0.7, 0.5, 0.5]}}, "backward": {"rev-vdW-DF2_zero_point_change_to_the_top_eV": -0.02, "rev-vdW-DF2_prefactor_over_the_top_at_300_°C_per_s": "1.8e+12", "log10_rate_constant_per_s": {"rev-vdW-DF2": [-2.9, -0.3, 1.6], "r²SCAN+rVV10": [-3.0, -0.3, 1.6], "optB88-vdW": [-3.5, -0.7, 1.2], "RPBE": [-3.6, -0.8, 1.1], "range": [0.7, 0.5, 0.5], "range_without_RPBE": [0.6, 0.4, 0.4]}}}, "in_rev-vdW-DF2": {"apart": {"cyclo[CCCH2CHCHCHCHCH2]*": "C to 1 Al and 1 Ir (×2); C to 1 Ir (×4)", "cyclo[CCCH2CHCHCHCHCH]*": "C to 1 Al and 1 Ir (×2); C to 1 Ir (×3)", "H*": "H to 1 Ir"}, "along_the_path": {"before": {"eV_against_the_top_on_the_structures_mesh": -1.14, "parting_C3–H4_Å": 1.1, "bonded": "C to 1 Al and 1 Ir; C to 2 Al and 1 Ir; C to 1 Ir (×2); C to 1 Al (×2)"}, "top": {"eV_against_the_top_on_the_structures_mesh": 0.0, "parting_C3–H4_Å": 1.53, "bonded": "C to 1 Al and 1 Ir; C to 2 Al and 1 Ir; C to 1 Ir (×3); H to 1 Ir"}, "after": {"eV_against_the_top_on_the_structures_mesh": -1.19, "parting_C3–H4_Å": 4.04, "bonded": "C to 1 Al and 1 Ir; C to 2 Al and 1 Ir; C to 1 Ir (×3); H to 1 Ir; C to 1 Al"}}, "at_the_top": {"bonds_to_the_slab_Å": {"C1–Ir(s)": [2.08], "C1–Al(s)": [2.22], "C2–Ir(s)": [2.1], "C2–Al(s)": [2.16, 2.5], "C3–Ir(s)": [2.37], "H4–Ir(s)": [1.72], "C6–Ir(s)": [2.21], "C12–Ir(s)": [2.25]}, "own_bonds_Å": {"C1–C2": 1.38, "C2–C3": 1.45, "C3–C6": 1.52, "C6–C8": 1.49, "C8–C10": 1.38, "C10–C12": 1.48, "C1–C14": 1.52, "C12–C14": 1.55}, "bader_charge_e": -1.2, "bader_charges_e": {"C1": -0.31, "C2": -0.57, "C3": -0.02, "C6": -0.08, "C8": -0.11, "C10": -0.16, "C12": -0.1, "C14": 0.06}, "work_function_eV": {"clean": 5.22, "with_it": 4.17}, "d_band_centre_of_the_bonded_atoms_when_clean_eV": -1.69, "largest_move_of_a_slab_atom_Å": 0.34, "wavenumbers_cm-1": "864i 130 147 211 236 271 323 333 369 395 417 483 531 591 621 667 673 724 741 794 833 872 899 945 964 993 1016 1048 1083 1098 1173 1213 1227 1287 1317 1342 1389 1419 1493 1501 1753 2883 2953 2972 2974 2988 3008 3025", "structure_Å": "C1 0.00 0.00 1.39; C2 -1.09 0.84 1.34; C3 -2.33 0.98 2.06; H4 -2.93 2.24 1.43; H5 -2.30 1.57 3.00; C6 -3.40 -0.10 1.96; H7 -4.31 0.27 2.46; C8 -3.18 -1.51 2.39; H9 -4.13 -1.94 2.71; C10 -2.14 -2.41 2.39; H11 -2.44 -3.42 2.72; C12 -0.70 -2.32 2.05; H13 -0.20 -3.19 2.50; C14 0.02 -1.03 2.50; H15 1.07 -1.27 2.74; H16 -0.46 -0.63 3.41; Al(s) -1.34 -0.54 -0.31; Ir(s) 1.31 -0.40 -0.19; Al(s) 0.50 2.16 -0.06; Ir(s) -2.15 1.98 -0.08; Ir(s) -3.92 -0.34 -0.17; Ir(s) -0.40 -2.86 -0.11"}}, "run_times": ["a search for a fragment's poses with the learned potential PET-MAD (80 atoms): 376 s on 16 vCPUs (AMD EPYC).", "a search for a step's saddles with the learned potential PET-MAD (80 atoms): 612 s on 16 vCPUs (Intel Xeon).", "rev-vdW-DF2 search for a saddle and its ends in our DFT code, with the learned potential PET-MAD choosing the steps, 2 runs (80 atoms): 471 to 486 s each on 16 vCPUs (AMD EPYC).", "rev-vdW-DF2 relaxation of a slab in our DFT code (64 atoms): 18 s on 16 vCPUs (AMD EPYC).", "rev-vdW-DF2 single point on a slab in our DFT code, with a search for lower electronic states, 3 runs (64 to 80 atoms): 13 to 169 s each on 16 vCPUs (AMD EPYC).", "r²SCAN+rVV10 single point on a slab in our DFT code, with a search for lower electronic states, 2 runs (64 to 80 atoms): 79 to 165 s each on 16 vCPUs (AMD EPYC).", "optB88-vdW single point on a slab in our DFT code, with a search for lower electronic states, 2 runs (64 to 80 atoms): 30 to 112 s each on 16 vCPUs (AMD EPYC, Intel Xeon).", "RPBE single point on a slab in our DFT code, with a search for lower electronic states, 2 runs (64 to 80 atoms): 19 to 41 s each on 16 vCPUs (AMD EPYC, Intel Xeon).", "searches for saddles and their ends with a learned potential, and not DFT (80 atoms): 16 s on one shared H100.", "rev-vdW-DF2 force constants of an adsorbate by finite differences in our DFT code, 3 runs (80 atoms): 398 to 945 s each on 16 vCPUs (AMD EPYC, Intel Xeon)."]}